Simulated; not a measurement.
{"property": "binding energies and charge levels of a defect pair", "host": "θ-Al₂O₃", "formula": "Al2O3", "space_group": "C2/m", "defect": "a vacancy of Al next to a vacancy of O", "symbol": "v_Al–v_O", "method": "The defects' values and the gaps are calculated by DFT, and not measured. The main ones are the hybrid HSE06's, with PBE0's and r²SCAN's beside them where those were obtained. The program is the DFT code, a plane-wave PAW code, at 420 eV, with one mean-value k-point in each supercell. In every functional the cell is held at r²SCAN's lattice, and the host's sites and the distances between them are r²SCAN's. At each charge r²SCAN relaxed many starts in the small cell (sites, bonds made or broken, spins and random moves), and the best of those in the main cell. HSE06 then relaxed the best few at the charges that might be stable, with further starts where a carrier might settle on one atom. PBE0, whose gap is wider, relaxed HSE06's lowest states again. Charged cells have Kumagai and Oba's correction (Phys. Rev. B 89, 195205), by our own code, with the static permittivity. Band edges are the perfect crystal's in the same functional, a hybrid's from a coarse mesh plus r²SCAN's change to a fine one, and they aren't shifted to the measured gap. As a check of the size, r²SCAN's lowest structures were relaxed again in the large cell. There is no spin–orbit coupling, dispersion term or vibrational energy. Each run's spin is collinear and fixed. Open shells with no net spin were tried only on dangling bonds in a covalent crystal, or where some moments had turned over by themselves. Holes on separate anions were mostly tried only with parallel spins, so their net spin is undecided.", "known_error": "Against 60 measured levels of pairs, most of them in Si and none a deep one in an oxide, this method's HSE06 missed by 0.09 eV on average and by at most 0.42, so close levels or spins may be in the wrong order, and 14 of the 60 came out metastable or at or beyond a band's edge. Against 18 measured binding energies HSE06 missed by 0.21 eV on average and by at most 0.74, nearly always binding too strongly. Other functionals' values weren't checked against measurements. Levels in wide-gap oxides and nitrides are probably less sure, since they move with the share of exact exchange. The large cell moved about 95% of r²SCAN's levels and bindings by 0.09 eV or less, though it tends to move a layered host's further. Searching 61 defects again, with three times the random moves, found a lower state in HSE06 for 5 of them, by 0.2 to 0.5 eV, and at 7 of 183 stable charges.", "definitions": "The two parts are nearest neighbours of their kinds of site, and an interstitial lies beside its partner or on an atom beside it. A binding energy is the separate parts' energy less the pair's, so it's positive where they attract. At a fixed charge the parts share it in the cheapest way that their counted states allow, which may leave a hole (h⁺) or an electron (e⁻) to the crystal. At a given Fermi level each has its own stable charge, and electrons come and go at that level. A neutral defect is the lowest of its neutral state and its charged ones with their carriers given to the crystal, at the band's edge or self-trapped. Each charge has the lowest sites, shape and spin that were found for it, so a level may join states on unlike sites. Levels are thermodynamic. Stable charges, structures and unlabelled values are HSE06's. A level at or just beyond an edge is of a localised state, and may lie inside the real gap, above all where HSE06's is too narrow. Another functional's values are for the same charges, from its own valence band, and may lie outside its own gap. They're left out where no such state was obtained in it, or its lowest isn't counted. A state isn't counted if a carrier has over 30% of its weight spread on the far half of the atoms, so shallow, hydrogen-like levels are missing, and such a donor or acceptor shows as charged across the gap. Nor is one in which the host breaks down at an extreme charge, by joining its anions with more holes than the parts bring or by further atoms leaving their sites, though most that have a milder charge's shape do count, as do most pairs with v_O at +2. Such states weren't searched in full. A state's energy is its cell's less the perfect cell's, with its electrons exchanged at the valence band's top and no reservoir for its atoms. Its nearest atoms are in Å from its middle. An atom's moment is the spin in its share of the cell, which can be a neighbour's dangling bond's. A small v is a vacancy.", "notes_with_values_in_HSE06_unless_they_name_another_method": ["Some of these results are doubtful; see the notes after them."], "band_gap_eV": {"HSE06": 6.57, "PBE0": 7.32, "r2SCAN": 5.55}, "binding_energies": {"at_fixed_charge": [{"reaction": "v_Al(0) + v_O(+2) → v_Al–v_O(+2)", "binding_eV": {"HSE06": 1.6, "PBE0": 1.59}}, {"reaction": "v_Al(-1) + v_O(+2) → v_Al–v_O(+1)", "binding_eV": {"HSE06": 2.68, "PBE0": 2.68, "r2SCAN": 2.88, "r2SCAN_in_the_large_cell": 2.81}}, {"reaction": "v_Al(-2) + v_O(+2) → v_Al–v_O(0)", "binding_eV": {"HSE06": 3.73, "PBE0": 3.75, "r2SCAN": 3.9, "r2SCAN_in_the_large_cell": 3.8}}, {"reaction": "v_Al(-3) + v_O(+2) → v_Al–v_O(-1)", "binding_eV": {"HSE06": 4.57, "PBE0": 4.58, "r2SCAN": 4.65, "r2SCAN_in_the_large_cell": 4.61}}, {"reaction": "v_Al(-3) + v_O(+1) → v_Al–v_O(-2)", "binding_eV": {"HSE06": 2.89, "PBE0": 2.89, "r2SCAN": 2.91, "r2SCAN_in_the_large_cell": 3.0}}, {"reaction": "v_Al(-3) + v_O(0) → v_Al–v_O(-3)", "binding_eV": {"HSE06": 0.26, "PBE0": 0.27, "r2SCAN": 0.29, "r2SCAN_in_the_large_cell": 0.36}}], "by_fermi_level_in_HSE06": [{"fermi_level": "the valence band's top", "reaction": "v_Al(+2) + v_O(+2) + 2 e⁻ → v_Al–v_O(+2)", "doubt": "Undecided, since in HSE06 it would move by -0.4 eV with the rearranged states that aren't counted.", "binding_eV": {"HSE06": 0.66}}, {"fermi_level": "mid-gap", "reaction": "v_Al(-3) + v_O(+2) → v_Al–v_O(-1)", "binding_eV": {"HSE06": 4.57}}, {"fermi_level": "the conduction band's bottom", "reaction": "v_Al(-3) + v_O(-1) → v_Al–v_O(-3) + e⁻", "binding_eV": {"HSE06": 0.2}}], "between_neutral_defects_in_HSE06": {"binding_eV": {"HSE06": 7.29}, "with_their_carriers_in_the_crystal": []}}, "stable_charges_in_HSE06": [2, 1, 0, -1, -2, -3], "charge_transition_levels": [{"transition": "(+2/+1)", "above_valence_band_eV": {"HSE06": 0.09, "PBE0": 0.46}, "below_conduction_band_in_HSE06_eV": 6.48}, {"transition": "(+1/0)", "above_valence_band_eV": {"HSE06": 0.84, "PBE0": 1.22, "r2SCAN": 0.14, "r2SCAN_in_the_large_cell": 0.12}, "below_conduction_band_in_HSE06_eV": 5.73}, {"transition": "(0/-1)", "above_valence_band_eV": {"HSE06": 1.56, "PBE0": 1.97, "r2SCAN": 0.84, "r2SCAN_in_the_large_cell": 0.9}, "below_conduction_band_in_HSE06_eV": 5.01}, {"transition": "(-1/-2)", "above_valence_band_eV": {"HSE06": 5.3, "PBE0": 5.69, "r2SCAN": 4.37, "r2SCAN_in_the_large_cell": 4.22}, "below_conduction_band_in_HSE06_eV": 1.26}, {"transition": "(-2/-3)", "above_valence_band_eV": {"HSE06": 5.62, "PBE0": 5.99, "r2SCAN": 4.83, "r2SCAN_in_the_large_cell": 4.85}, "below_conduction_band_in_HSE06_eV": 0.95}], "parts_alone": {"v_Al": {"stable_charges_in_HSE06": [2, 1, 0, -1, -2, -3], "charge_transition_levels": [{"transition": "(+2/+1)", "above_valence_band_eV": {"HSE06": 0.08, "PBE0": 0.46}, "below_conduction_band_in_HSE06_eV": 6.49}, {"transition": "(+1/0)", "above_valence_band_eV": {"HSE06": 0.86, "PBE0": 1.25}, "below_conduction_band_in_HSE06_eV": 5.71}, {"transition": "(0/-1)", "above_valence_band_eV": {"HSE06": 1.17, "PBE0": 1.55, "r2SCAN": 0.45, "r2SCAN_in_the_large_cell": 0.44}, "below_conduction_band_in_HSE06_eV": 5.4}, {"transition": "(-1/-2)", "above_valence_band_eV": {"HSE06": 1.88, "PBE0": 2.29, "r2SCAN": 1.16, "r2SCAN_in_the_large_cell": 1.11}, "below_conduction_band_in_HSE06_eV": 4.69}, {"transition": "(-2/-3)", "above_valence_band_eV": {"HSE06": 2.4, "PBE0": 2.8, "r2SCAN": 1.58, "r2SCAN_in_the_large_cell": 1.7}, "below_conduction_band_in_HSE06_eV": 4.16}]}, "v_O": {"stable_charges_in_HSE06": [2, 0, -1], "charge_transition_levels": [{"transition": "(+2/0)", "above_valence_band_eV": {"HSE06": 3.3, "PBE0": 3.69, "r2SCAN": 2.42, "r2SCAN_in_the_large_cell": 2.42}, "below_conduction_band_in_HSE06_eV": 3.26}, {"transition": "(0/-1)", "above_valence_band_eV": {"HSE06": 6.51, "PBE0": 6.91, "r2SCAN": 5.64, "r2SCAN_in_the_large_cell": 5.63}, "below_conduction_band_in_HSE06_eV": 0.06}], "levels_of_metastable_charges_between": [{"transition": "(+2/+1)", "above_valence_band_eV": {"HSE06": 3.62, "PBE0": 4.01, "r2SCAN": 2.63, "r2SCAN_in_the_large_cell": 2.62}, "below_conduction_band_in_HSE06_eV": 2.94}, {"transition": "(+1/0)", "above_valence_band_eV": {"HSE06": 2.98, "PBE0": 3.38, "r2SCAN": 2.21, "r2SCAN_in_the_large_cell": 2.21}, "below_conduction_band_in_HSE06_eV": 3.58}]}}, "states": [{"method": "HSE06", "charge": 2, "stable_for_fermi_levels_eV": [0.0, 0.09], "net_spin_μB": 3, "structure": "One Al lies between the sites, with 6 O at 1.85 to 1.93 Å. A 4-fold site of Al is empty, 1.74 Å from the Al. A 3-fold site of O is empty, 3.49 Å from the Al. A 4-fold site of Al is empty, 1.74 Å from the Al. Its largest moments, in μB, are 0.92 on O, 0.51 on O, 0.49 on O, 0.46 on O and 0.44 on O.", "energy_eV": {"HSE06": 1112.882}, "of_which_Kumagai_Oba_correction_eV": 0.333, "nearest_atoms": ["Al 0.27 0.00 0.83", "O 1.31 -0.02 4.19", "O 0.54 1.45 -0.30", "O 0.54 -1.44 -0.29", "O -0.02 -1.45 1.93", "O -0.02 1.46 1.92", "O -1.65 0.00 0.61", "O 2.18 0.00 1.04", "Al -0.44 -1.64 -3.83", "Al -0.43 1.65 -3.82", "O -0.31 0.00 -4.87"], "next_state_found": {"method": "HSE06", "higher_by_eV": {"HSE06": 0.01}, "net_spin_μB": 1, "structure": "One Al lies between the sites, with 6 O at 1.85 to 1.93 Å. A 4-fold site of Al is empty, 1.74 Å from the Al. A 3-fold site of O is empty, 3.49 Å from the Al. A 4-fold site of Al is empty, 1.74 Å from the Al. Its largest moments, in μB, are 0.91 on O, -0.51 on O, 0.49 on O, 0.46 on O and -0.44 on O. With opposed moments it may be a broken-symmetry stand-in, in which case the true spin state and the gaps to other spins may differ."}}, {"method": "HSE06", "charge": 1, "stable_for_fermi_levels_eV": [0.09, 0.84], "net_spin_μB": 2, "structure": "One Al lies between the sites, with 6 O at 1.82 to 1.95 Å. A 4-fold site of Al is empty, 1.75 Å from the Al. A 3-fold site of O is empty, 3.49 Å from the Al. A 4-fold site of Al is empty, 1.75 Å from the Al. Its largest moments, in μB, are 0.90 on O, 0.49 on O and 0.48 on O.", "energy_eV": {"HSE06": 1112.968}, "of_which_Kumagai_Oba_correction_eV": -0.029, "nearest_atoms": ["Al 0.27 -0.09 0.83", "O 0.59 -1.35 -0.46", "O -0.07 -1.36 2.09", "O 0.54 1.46 -0.27", "O -0.01 1.46 1.90", "O 1.39 0.01 4.22", "O -1.66 0.03 0.62", "O 2.20 0.03 1.03", "Al -0.43 1.68 -3.82", "Al -0.43 -1.61 -3.82", "O -0.31 0.03 -4.87"], "next_state_found": {"method": "HSE06", "higher_by_eV": {"HSE06": 0.65}, "net_spin_μB": 2, "structure": "A 4-fold site of Al is empty. A 3-fold site of O is empty. The two empty sites are 1.75 Å apart. Its largest moments, in μB, are 0.85 on O and 0.85 on O."}}, {"method": "HSE06", "charge": 0, "stable_for_fermi_levels_eV": [0.84, 1.56], "net_spin_μB": 1, "structure": "One Al lies between the sites, with 6 O at 1.88 to 1.96 Å. A 4-fold site of Al is empty, 1.74 Å from the Al. A 3-fold site of O is empty, 3.48 Å from the Al. A 4-fold site of Al is empty, 1.75 Å from the Al. Its largest moments, in μB, are 0.90 on O.", "energy_eV": {"HSE06": 1113.805}, "of_which_Kumagai_Oba_correction_eV": 0, "nearest_atoms": ["Al 0.27 0.00 0.83", "O 0.59 -1.37 -0.43", "O 0.59 1.37 -0.44", "O -0.07 -1.38 2.07", "O -0.07 1.38 2.07", "O 1.42 -0.02 4.24", "O -1.68 0.00 0.62", "O 2.21 0.00 1.03", "Al -0.43 -1.64 -3.82", "Al -0.42 1.66 -3.81", "O -0.31 0.00 -4.87"], "next_state_found": {"method": "HSE06", "higher_by_eV": {"HSE06": 0.33}, "net_spin_μB": 1, "structure": "One Al lies between the sites, with 6 O at 1.84 to 1.96 Å. One Al lies between the sites, with 6 O at 1.81 to 2.06 Å. A 4-fold site of Al is empty, 1.67 Å from the Al and 4.48 Å from the Al. A 3-fold site of O is empty, 3.41 Å from the Al and 6.20 Å from the Al. A 4-fold site of Al is empty, 4.39 Å from the Al and 1.59 Å from the Al. A 4-fold site of Al is empty, 1.81 Å from the Al and 1.90 Å from the Al. Those two atoms are 3.03 Å apart. Its largest moments, in μB, are 0.82 on O."}}, {"method": "HSE06", "charge": -1, "stable_for_fermi_levels_eV": [1.56, 5.3], "net_spin_μB": 0, "structure": "One Al lies between the sites, with 6 O at 1.84 to 1.96 Å. One Al lies between the sites, with 6 O at 1.80 to 2.09 Å. A 4-fold site of Al is empty, 1.68 Å from the Al and 4.51 Å from the Al. A 3-fold site of O is empty, 3.42 Å from the Al and 6.22 Å from the Al. A 4-fold site of Al is empty, 4.39 Å from the Al and 1.57 Å from the Al. A 4-fold site of Al is empty, 1.81 Å from the Al and 1.93 Å from the Al. Those two atoms are 3.05 Å apart.", "energy_eV": {"HSE06": 1115.366}, "of_which_Kumagai_Oba_correction_eV": 0.33, "nearest_atoms": ["Al 0.63 0.01 -0.62", "Al -0.12 -0.01 2.33", "O 0.30 -1.31 0.77", "O 0.30 1.31 0.77", "O 0.96 -1.38 -1.78", "O -1.76 0.01 1.58", "O 0.96 1.42 -1.79", "O -0.31 1.43 3.47", "O -0.32 -1.44 3.48", "O 1.65 -0.02 2.84", "O -1.29 0.01 -0.84", "O 2.57 0.01 -0.36", "O -2.78 0.00 4.68", "Al -0.05 -1.64 -5.21", "Al -0.05 1.66 -5.20", "O 0.08 0.01 -6.26"], "next_state_found": {"method": "HSE06", "higher_by_eV": {"HSE06": 0.54}, "net_spin_μB": 0, "structure": "One Al lies between the sites, with 6 O at 1.87 to 1.97 Å. A 4-fold site of Al is empty, 1.74 Å from the Al. A 3-fold site of O is empty, 3.49 Å from the Al. A 4-fold site of Al is empty, 1.74 Å from the Al."}}, {"method": "HSE06", "charge": -2, "stable_for_fermi_levels_eV": [5.3, 5.62], "net_spin_μB": 1, "structure": "One Al lies between the sites, with 6 O at 1.84 to 1.96 Å. One Al lies between the sites, with 6 O at 1.81 to 2.08 Å. A 4-fold site of Al is empty, 1.69 Å from the Al and 4.51 Å from the Al. A 3-fold site of O is empty, 3.43 Å from the Al and 6.23 Å from the Al. A 4-fold site of Al is empty, 4.39 Å from the Al and 1.57 Å from the Al. A 4-fold site of Al is empty, 1.80 Å from the Al and 1.93 Å from the Al. Those two atoms are 3.05 Å apart. Its largest moments, in μB, are 0.31 on Al and 0.29 on Al.", "energy_eV": {"HSE06": 1120.67}, "of_which_Kumagai_Oba_correction_eV": 1.087, "nearest_atoms": ["Al 0.63 0.01 -0.62", "Al -0.12 -0.01 2.34", "O 0.30 -1.31 0.78", "O 0.30 1.31 0.78", "O -1.76 0.00 1.59", "O 0.97 -1.39 -1.76", "O 0.97 1.42 -1.76", "O -0.31 1.43 3.48", "O -0.32 -1.45 3.48", "O -1.29 0.00 -0.84", "O 1.65 -0.01 2.86", "O 2.58 0.01 -0.35", "Al -0.09 -1.48 -5.09", "Al -0.10 1.50 -5.07", "O -2.78 0.00 4.67", "O 0.05 0.00 -6.41"], "next_state_found": {"method": "HSE06", "higher_by_eV": {"HSE06": 0.56}, "net_spin_μB": 1, "structure": "One Al lies between the sites, with 6 O at 1.88 to 1.97 Å. A 4-fold site of Al is empty, 1.75 Å from the Al. A 3-fold site of O is empty, 3.49 Å from the Al. A 4-fold site of Al is empty, 1.74 Å from the Al. Its largest moments, in μB, are 0.31 on Al and 0.29 on Al."}}, {"method": "HSE06", "charge": -3, "stable_for_fermi_levels_eV": [5.62, 6.57], "net_spin_μB": 0, "structure": "One Al lies between the sites, with 6 O at 1.84 to 1.97 Å. One Al lies between the sites, with 6 O at 1.81 to 2.08 Å. A 4-fold site of Al is empty, 1.69 Å from the Al and 4.51 Å from the Al. A 3-fold site of O is empty, 3.43 Å from the Al and 6.23 Å from the Al. A 4-fold site of Al is empty, 4.39 Å from the Al and 1.57 Å from the Al. A 4-fold site of Al is empty, 1.80 Å from the Al and 1.93 Å from the Al. Those two atoms are 3.06 Å apart.", "energy_eV": {"HSE06": 1126.286}, "of_which_Kumagai_Oba_correction_eV": 1.941, "nearest_atoms": ["Al 0.63 0.01 -0.62", "Al -0.12 -0.01 2.34", "Al -0.17 1.29 -4.83", "O 0.30 1.31 0.78", "O 0.30 -1.31 0.78", "Al -0.14 -1.32 -4.93", "O -1.76 0.00 1.59", "O 0.98 -1.40 -1.74", "O -0.32 1.43 3.48", "O 0.98 1.43 -1.74", "O -0.32 -1.45 3.47", "O -1.29 0.00 -0.84", "O 1.64 -0.01 2.86", "O 2.58 0.01 -0.34", "O -2.78 0.00 4.67"], "next_state_found": {"method": "HSE06", "higher_by_eV": {"HSE06": 0.37}, "net_spin_μB": 0, "structure": "One Al lies between the sites, with 5 O at 1.81 to 1.93 Å. A 3-fold site of O is empty, 2.20 Å from the Al. A 4-fold site of Al is empty, 1.85 Å from the Al. A 4-fold site of Al is empty, 1.65 Å from the Al."}}], "search": {"charges_tried": [-5, -4, -3, -2, -1, 0, 1, 2], "r2SCAN_relaxations_in_the_small_cell": 476, "r2SCAN_relaxations_in_the_main_cell": 44, "HSE06_relaxations": 29}, "host_crystal": {"lattice": "relaxed in r²SCAN", "primitive_cell_Å": ["0.0000 2.9092 0.0000", "-1.3529 0.0000 5.4543", "5.9033 -1.4546 -0.0127"], "atoms_Å": ["Al 0.6674 0.0000 1.6106", "Al 3.8830 1.4546 3.8310", "Al 3.7904 0.0000 0.9883", "Al 0.7599 1.4546 4.4533", "O 1.0732 0.0000 3.3170", "O 3.4771 1.4546 2.1246", "O 1.9574 0.0000 0.3608", "O 2.5929 1.4546 5.0808", "O 4.8216 0.0000 4.1177", "O -0.2713 1.4546 1.3239"], "static_permittivity_in_r2SCAN_xx_yy_zz": [8.1, 8.5, 8.4], "supercells": {"small": {"atoms": 100, "nearest_image_Å": 10.2}, "main": {"atoms": 190, "nearest_image_Å": 12.9, "matrix": [[4, -1, 0], [1, -1, -2], [3, 2, 1]], "k_point": [0.188, 0.353, 0.25]}, "large": {"atoms": 380, "nearest_image_Å": 16.2}}}, "notes_on_the_results": {"notes_with_values_in_HSE06_unless_they_name_another_method": ["v_Al–v_O(+2) has another spin within 0.1 eV, so its spin is undecided.", "v_Al(+2) is metastable: in r²SCAN the same atoms are 0.39 eV lower as another defect, which isn't counted and wasn't itself searched. There: One O lies 0.40 Å from a 4-fold site of Al, with 2 O at 1.38 to 1.43 Å. A 3-fold site of O is empty, 1.81 Å from the O. Of the host's other atoms, these have drawn together: Al–O from 3.21 to 2.02 Å. Its largest moments, in μB, are 0.37 on O, 0.29 on O and 0.16 on O.", "v_Al(+2) has another spin within 0.1 eV, so its spin is undecided.", "v_Al(+2) has more bonds between the host's anions than at -3, so its further holes may be held by the rearranged host as much as by the defect.", "v_Al(+1) has more bonds between the host's anions than at -3, so its further holes may be held by the rearranged host as much as by the defect.", "v_Al(0) has another spin within 0.1 eV, so its spin is undecided.", "v_Al(-3) fits a point charge poorly, so its correction may be off by 0.2 eV, by a rough estimate.", "v_Al(+2) has a state in which atoms of the host have joined or left their sites to take the further holes, which isn't counted. It would lie under the less positive charges for a Fermi level below 0.49 eV. The state that is given lies 0.40 eV above it."]}, "run_times": ["search of many r²SCAN relaxations, four at a time, in the small cell, 13 runs (98 to 99 atoms): 677 to 1,225 s each on 16 vCPUs (AMD EPYC).", "r²SCAN relaxation, in the main cell, 45 runs: 33 to 318 s each on 8 vCPUs (AMD EPYC, Intel Xeon).", "HSE06 band edges, in the primitive cell (10 atoms): 11 s on 32 vCPUs (AMD EPYC).", "r²SCAN band edges, in the primitive cell, 2 runs (10 atoms): 6 to 38 s each on 32 vCPUs (AMD EPYC).", "HSE06 relaxation, in the main cell, 30 runs: 5 to 15 s each on one H100.", "r²SCAN relaxation, in the large cell, 7 runs: 4 to 10 s each on one H100.", "PBE0 relaxation, in the main cell, 7 runs: 5 to 9 s each on one H100.", "PBE0 band edges, in the primitive cell (10 atoms): 12 s on 32 vCPUs (AMD EPYC)."]}